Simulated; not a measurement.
{"formula": "CaMo(BO3)2", "space_group": "C2/c", "property": "band gap and magnetic moments under pressure", "method": {"name": "r²SCAN+U (U = 2.7 eV on Mo), from cells of slightly less and more volume with the shape and atoms relaxed, at 0 K", "program": "dft", "known_error": "In our tests of r²SCAN on nine mostly stiff crystals without moments, the gap's dE/d ln V was on average 1.0 eV from the measured one and its dE/dP 7 meV per GPa, though a soft crystal's error per GPa can be many times that, and those tests say nothing of a magnet's slopes."}, "notes": ["The remaining notes are on the crystal's structure and ground state.", "The gap in r²SCAN+U may be too narrow, but a U on Mo or W can also open a gap in a crystal that is really a metal.", "r²SCAN+U can choose the wrong magnetic order, or give one to a crystal that really has none."], "caution": "Some of these results are doubtful; see the notes after them.", "values": {"gap_slope_with_pressure_meV_per_GPa": -0.1, "gap_slope_with_log_volume_eV": 0.02, "least_direct_gap_slope_with_log_volume_eV": -0.69, "log_moment_slope_with_log_volume": 0.1, "hydrostatic_bulk_modulus_GPa": 111}, "structure": {"cell": {"a": 8.364, "b": 9.18, "c": 6.008, "beta": 105.94}, "sites": [["Ca", "4e", 0, 0.1088, 0.25], ["Mo", "4e", 0, 0.6891, 0.25], ["B", "8f", 0.2141, 0.4091, 0.2181], ["O", "8f", 0.1083, 0.3055, 0.0924], ["O", "8f", 0.1276, 0.1308, 0.658], ["O", "8f", 0.1796, 0.4458, 0.7137]], "relaxed_in": "r²SCAN+U (U = 2.7 eV on Mo)", "starting_structure": "a calculated one from the Alexandria database"}, "ground_state": {"method": "r²SCAN+U", "program": "dft", "energy_above_hull_meV_per_atom": 67, "band_gap_eV": 1.82, "magnetic_order": "antiferromagnetic"}, "notes_on_the_results": {"notes": ["With 2% less and more volume (steps of 0.02 in ln V), and the shape and atoms relaxed, in the same magnetic order, the pressure changes by +2.31 and −2.11 GPa, which is a bulk modulus of 111 GPa. Each 1% of volume changes a by 0.47%, b by 0.13% and c by 0.54%, and the angles too.", "The r²SCAN+U gap changes by −1 meV when squeezed and by 0 meV when stretched, so dE/d ln V is 0.02 eV and dE/dP is −0.1 meV per GPa.", "The least direct gap changes by +13 meV when squeezed and by −14 meV when stretched, so its dE/d ln V is −0.69 eV and its dE/dP is 6.2 meV per GPa.", "The integral of the spin density's size, which is 0.21 μB per atom, changes by −0.20% when squeezed and by +0.20% when stretched, so d ln m/d ln V is 0.10.", "A slope of under 1 eV in the volume is within the method's error, so even its sign is unsure."]}, "run_times": {"this_property": ["r²SCAN+U relaxation in a fixed cell, 9 runs (20 atoms, 192 k-points, spin-polarised): from 64 s (4 steps) to 2.2 min (6 steps) on 16 vCPUs (AMD EPYC), summing to 13 min.", "r²SCAN+U single point with band energies, 3 runs (20 atoms, 192 k-points, bands at 54 k-points, spin-polarised): 40 to 51 s each on 16 vCPUs (AMD EPYC), summing to 2.2 min.", "Together these used 4.1 vCPU-hours."]}}